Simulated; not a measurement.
{"formula": "RbTlNiBr6", "space_group": "P312", "property": "magnetic ground state among collinear orders", "method": {"name": "r²SCAN+U+rVV10 (U = 2.4 eV on Ni)", "program": "dft", "known_error": "On oxides and halides with a U in our tests, it told rightly whether a magnet has a net moment or is an antiferromagnet in 158 of 184, missed measured ordered moments by 0.3 μB on average, and gave an order to 10 of 11 that really have none. Its competing phases and elements may have used any of our builds. Put on one zero, their energies agreed within 0.13 meV per atom in nine of ten, but about one magnetic run in fifty ended in another state."}, "notes": ["The moments are spins alone, and a site's is that within a sphere whose radius is about 0.4 of its atom's shortest bond.", "The values with spin–orbit coupling rest on a further run, with no atom moved and the spins started along c. All the others leave it out.", "In our tests on five chlorides and bromides, the gap in r²SCAN with a U was up to 1.5 eV too narrow.", "With spin–orbit coupling a gap in r²SCAN+U+rVV10 is usually too narrow, so it needn't be nearer the real one than the gap without."], "caution": "Some of these results are doubtful; see the notes after them.", "values": {"magnetic_order": "ferromagnetic", "kind_of_order_is_decided_in_this_method": false, "net_moment_μB_per_formula_unit": 2.0, "magnetisation_T": 0.076, "site_moments_μB": {"Ni": 1.65, "Br": 0.04}, "with_spin_orbit": {"sizes_of_spin_moments_μB": {"Ni": 1.64}, "net_spin_moment_μB_per_formula_unit": 2.0}, "without_it_on_the_same_k_points": {"sizes_of_spin_moments_μB": {"Ni": 1.65}, "net_spin_moment_μB_per_formula_unit": 2.0}, "list_of_orders": [{"order": "spins opposed in 2/3 of the Ni–Ni pairs at 6.85 Å and none at 7.56 Å", "energy_meV_per_magnetic_atom": -0.3}, {"order": "spins opposed in 2/3 of the Ni–Ni pairs at 6.85 Å and all at 7.56 Å", "energy_meV_per_magnetic_atom": -0.3}, {"order": "spins opposed in none of the Ni–Ni pairs at 6.85 Å and all at 7.56 Å", "energy_meV_per_magnetic_atom": -0.1}, {"order": "parallel spins", "energy_meV_per_magnetic_atom": 0}]}, "structure": {"cell": {"a": 6.845, "c": 7.558}, "sites": [["Rb", "1a", 0, 0, 0], ["Tl", "1d", "1/3", "2/3", 0.5], ["Ni", "1f", "2/3", "1/3", 0.5], ["Br", "6l", 0.376, 0.0217, 0.2984]], "relaxed_in": "r²SCAN+U+rVV10 (U = 2.4 eV on Ni)", "starting_structure": "a calculated one from the Alexandria database"}, "ground_state": {"method": "r²SCAN+U+rVV10", "program": "dft", "energy_above_hull_meV_per_atom": 42}, "notes_on_the_results": {"notes": ["By their coarse meshes of k-points, the list's energies can be several meV off.", "The lowest orders that were compared lie within 1 meV per magnetic atom of each other, so in this method the crystal would order only below about 10 K, if at all, unless other pairs of spins couple more strongly.", "The magnetic order is undecided, since the lowest states are too close to rank with confidence. One of them has opposed spins and no net moment, and the values are for another.", "No state is clearly lower than this one, of those found from five collinear starts. The list's distances and energies, per Ni, are from rougher runs with fewer k-points, on the structure relaxed from parallel spins. With the full k-points, and relaxed only where that promised a gain, the best other state lies 0.3 meV per Ni lower. That is so slight that parallel spins are shown by convention. In the rougher runs, an opposed order at −0.3 meV per Ni has a gap in r²SCAN+U+rVV10 that is 0.09 eV wider than parallel spins'. The list leaves out the state without moments, which lies at +2133."]}}